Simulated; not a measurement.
{"series": "On bare anatase TiO₂(101), one Ti atom takes one tfac after another", "what_changes": "their number", "about": "These values are gathered from the members' own records, and the series may have further members that aren't given here. A pair of members is compared in the methods that have both. The methods disagree on it if two put it in opposite orders, each by more than any stated margin, and it's otherwise too close to tell if one is within that margin. Signs are counted likewise. A percentage is null where the mean size is within the margin. Agreement between methods doesn't show that they're right.", "quantities": [{"quantity": "the energy to take up the last ligand from its acid, in eV", "methods_and_checks": ["A model of a step in thermal atomic layer etching. Materials and reagents are varied systematically, so this pair needn't be a known or workable etch. Each value is the energy of its equation's right side less the left, so a large positive one is a very unfavourable step. What isn't in square brackets is a gas. Each gas is the one written molecule, though some would condense or form dimers, as those of Al and Ga do strongly. Plane-wave PAW DFT, with no zero-point terms. Learned potentials proposed the structures, r²SCAN+rVV10 converged them, and any other method is a single point on those. RPBE has no dispersion term, so can put a state that dispersion binds, as it does a large adsorbed molecule, far too high. This sort missed our check against whether acetylacetone etches oxide powders continuously, a little or not at all, which tests only an order. Over 9 cases, the energy of an atom's whole removal from one flat face in r²SCAN+rVV10 put 7 of 20 like pairs (35%) in the measured order, where the mark was 75% and chance gives 50%. So these energies alone don't tell which oxides an acid etches. No other acid was tested. Split afterwards, 4 of 6 pairs of one valence were right, but only 3 of the other 14. The likely reason is that these energies lack the entropy of the gas that is used up, and so favour a metal that takes more ligands. With two or more ligands on the atom, one search alone can miss a far lower form. "], "members": [{"member": "1", "note": "[surface] + Htfac → [Ti with 1 tfac, 1 H]. With 1 tfac, 1 of the surface's own O has changed site. That state's energy includes this, on which the methods can differ much. tfac is trifluoroacetylacetonate.", "r²SCAN+rVV10": -1.49, "HSE06-D3(BJ)": -1.36, "rev-vdW-DF2": -1.1, "RPBE": 0.3, "ωB97M-V": -1.55}, {"member": "2", "note": "[Ti with 1 tfac, 1 H] + Htfac → [Ti with 2 tfac, 2 H]. With 1 tfac, 1 of the surface's own O has changed site. That state's energy includes this, on which the methods can differ much. With 2 tfac, 1 of the surface's own O has changed site. That state's energy includes this, on which the methods can differ much. tfac is trifluoroacetylacetonate. Its own record lists a doubt.", "r²SCAN+rVV10": -1.37, "HSE06-D3(BJ)": -1.37, "rev-vdW-DF2": -1.06, "ωB97M-V": -1.37}, {"member": "3", "note": "[Ti with 2 tfac, 2 H] + Htfac → [Ti with 3 tfac, 3 H]. With 2 tfac, 1 of the surface's own O has changed site. That state's energy includes this, on which the methods can differ much. With 3 tfac, the Ti atom has moved 3.2 Å from its site, and is already partly removed. tfac is trifluoroacetylacetonate. By a learned potential, the surface with 3 tfac on its Ti atom and 3 H on its O atoms is metastable by about 0.4 eV. Its own record lists a doubt.", "r²SCAN+rVV10": -0.49, "HSE06-D3(BJ)": -0.31, "rev-vdW-DF2": -0.46, "ωB97M-V": -0.58}, {"member": "4", "note": "[Ti with 3 tfac, 3 H] + Htfac → [Ti with 4 tfac, 4 H]. With 3 tfac, the Ti atom has moved 3.2 Å from its site, and is already partly removed. With 4 tfac, the Ti atom has moved 3.2 Å from its site, and is already partly removed. tfac is trifluoroacetylacetonate. By a learned potential, the surface with 3 tfac on its Ti atom and 3 H on its O atoms is metastable by about 0.4 eV. Its own record lists a doubt.", "r²SCAN+rVV10": -1.24, "HSE06-D3(BJ)": -1.05, "rev-vdW-DF2": -0.8, "RPBE": 1.11, "ωB97M-V": -1.31}]}]}